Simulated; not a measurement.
{"material": "amorphous SiO₂/largely crystalline HfO₂ with an oxide layer of 50% Nb and 50% Zr", "family": "dipole layers between amorphous silica and largely crystalline hafnia", "design": {"dopant": "Nb", "codopant": "Zr", "share": 50}, "added_cations_1e14_per_cm2": {"Nb": 3.63, "Zr": 3.63}, "method": "Learned potentials made this structure. NEP89 quenched the two films, and PET-MAD relaxed them, and then, with every mass set to 25 u, melted the middle of the stack at 5000 K, held it at 3200 K for 4.5 ps, cooled it to 1400 K in 9 ps and then to 100 K, and relaxed it. r²SCAN at 500 eV (PAW, Γ point, dipole correction) then relaxed it for up to 12 steps, towards 0.12 eV/Å. Atoms tagged 0 stayed where the potentials put them, and those tagged 2 moved as one body. The undoped stacks' and crystalline oxides' values were calculated beforehand in the DFT code, with the same PAW files. A threshold shift is the vacuum step of a blank, which is the same stack with a layer of HfO₂, less this stack's.", "check_against_measurements": "This method missed its check: for six elements, differences between mean shifts were 0.32 V off, where 0.25 was allowed and predicting no change gives 0.44. That supports a large change's direction, and not its size. The other quantities are unchecked. No measured shift was compared for Nb. No measured shift was compared for Zr.", "limits": "There is no silicon channel, gate metal or fixed charge, and the layer was put at the interface by hand. The potentials have no explicit long-range electrostatics. PET-MAD's energies favour large dipoles more than r²SCAN's do, so it probably exaggerates differences between layers. The slab's free faces can set its gap. The melt's height is fixed by an assumed volume for each oxide, which the added thickness mostly repeats.", "note": "This is one small glass. Its step scatters from glass to glass by 0.6 to 1.2 V, depending on the layer, so only the mean of many is a prediction. A state's shares are as the DFT code divides it among the atoms, and another division would give other shares.", "zero_of_the_shifts": "The blank only adds HfO₂ to HfO₂, which should shift nothing, yet its vacuum step lies 0.26 ± 0.05 V from that of the stack with no layer, for an unknown cause. So the zero of these shifts is unsure by about that much, and those from the blank were mostly more negative than the measured ones. This layer's mean shift is negative from the blank and positive from the stack with no layer, so the calculation doesn't show which way it moves a threshold.", "threshold_shift_of_all_cells_V": {"mean": -0.132, "standard_error": 0.067, "cells": 126, "mean_from_the_stack_with_no_layer": 0.133}, "r2SCAN": {"vacuum_step_hafnia_less_silica_eV": -1.627, "slab_gap_eV": 3.192, "highest_filled_state_shares": {"Si": 0.0, "O": 0.95, "Hf": 0.05, "Nb": 0.0, "Zr": 0.0}, "lowest_empty_state_shares": {"Si": 0.01, "O": 0.3, "Hf": 0.01, "Nb": 0.66, "Zr": 0.02}, "threshold_shift_V": -0.677, "largest_force_left_eV_per_angstrom": 0.086, "dopants": {"Nb": {"effective_coordination_number": 4.78, "oxygen_bond_angstrom": 1.948, "share_of_its_oxygens_on_Si": 0.42, "share_of_its_oxygens_on_Hf": 0.37}, "Zr": {"effective_coordination_number": 6.04, "oxygen_bond_angstrom": 2.131, "share_of_its_oxygens_on_Si": 0.45, "share_of_its_oxygens_on_Hf": 0.36}}, "Si_O_Si_bridges": 41, "oxygens_on_one_Si": 14, "O_O_bonds": 0}, "structure_from_the_learned_potentials": {"cell_angstrom": [10.5, 10.5, 30.0], "elements": "Si O Si Si Si O O Si O O Si O O O O O Si O Si O O O O Si O Si Si O O O O Si O O O Si Si Si O O O Si Si Si Si O Si O O O O O O Si O O Si O O O O O O O O O Si O O Si O O Hf Hf O O O O Hf O Hf O O O O O O O Hf O O O O Hf Hf O O O Hf Hf O O Hf Hf O O O Hf O O O O O O O Hf Hf O Hf O O O O O O O O Hf O Hf O Hf Hf O O Hf O Hf O Hf O Hf Hf O O Nb O Zr O O O O O O O Zr Zr O Zr Nb O O O O O O Nb O Nb O", "tags": "00010100000110000111010101100011010000111011011010101100001101001110101121222121112211121121222212212221221122112221221111221112121121122122111111111111111111111111111111", "positions_angstrom": [[4.517, 4.554, 6.46], [3.075, 4.313, 7.154], [4.161, 9.939, 6.478], [9.552, 3.939, 12.277], [8.043, 7.101, 6.543], [4.099, 0.772, 10.509], [4.951, 3.144, 5.804], [3.866, 0.668, 8.958], [1.1, 3.578, 8.821], [8.564, 9.489, 8.909], [5.426, 1.963, 6.821], [10.143, 8.858, 10.984], [0.289, 7.992, 17.369], [9.339, 2.092, 8.549], [1.422, 2.11, 6.713], [8.844, 5.83, 5.947], [1.598, 0.598, 7.294], [8.764, 7.764, 18.956], [4.518, 1.127, 11.995], [9.542, 9.46, 15.057], [9.036, 8.365, 6.605], [8.386, 7.28, 13.806], [6.899, 2.22, 7.387], [9.771, 6.51, 13.466], [2.257, 0.732, 8.772], [6.168, 7.269, 11.194], [8.624, 9.274, 10.518], [7.51, 6.721, 8.041], [4.508, 1.939, 8.175], [8.569, 0.456, 6.652], [4.102, 10.288, 12.823], [6.913, 6.59, 14.117], [5.689, 4.797, 7.567], [2.562, 3.324, 14.952], [2.621, 10.382, 6.258], [6.006, 6.187, 8.34], [9.541, 4.578, 6.662], [8.461, 1.982, 7.168], [4.832, 8.205, 11.309], [5.874, 6.224, 9.963], [6.437, 7.702, 15.194], [9.264, 9.726, 7.442], [3.741, 2.4, 14.373], [3.74, 8.752, 12.348], [1.624, 3.633, 7.268], [2.282, 8.665, 11.639], [0.749, 8.821, 12.17], [5.227, 0.574, 6.006], [7.513, 8.124, 10.851], [0.638, 4.596, 6.403], [6.233, 6.498, 12.632], [5.017, 7.252, 7.619], [0.451, 7.555, 13.139], [7.303, 0.495, 12.562], [9.304, 4.631, 8.296], [4.519, 5.859, 5.47], [5.155, 7.275, 5.992], [0.322, 10.137, 7.486], [9.535, 5.569, 12.168], [6.096, 1.391, 11.97], [6.736, 7.377, 5.608], [3.768, 8.171, 13.878], [4.384, 8.617, 5.571], [4.37, 9.854, 8.117], [10.081, 5.625, 14.756], [9.7, 3.432, 10.748], [0.477, 10.107, 14.746], [8.979, 3.137, 6.146], [7.704, 1.175, 13.995], [10.008, 3.449, 9.181], [3.76, 2.339, 12.745], [0.51, 1.138, 15.353], [3.729, 2.851, 23.01], [2.073, 6.361, 20.356], [8.972, 1.44, 22.525], [3.731, 1.479, 24.485], [1.981, 3.969, 22.708], [3.902, 10.455, 20.458], [0.23, 2.855, 23.006], [1.747, 5.773, 16.06], [5.535, 1.11, 20.477], [2.037, 4.732, 18.91], [5.477, 1.441, 22.524], [3.726, 6.739, 24.456], [2.569, 7.271, 18.54], [0.339, 0.428, 17.661], [6.893, 2.99, 16.817], [1.984, 9.226, 22.696], [5.438, 6.388, 20.372], [7.329, 2.626, 20.765], [7.229, 4.3, 24.529], [0.275, 5.299, 20.574], [3.726, 4.297, 24.53], [0.232, 8.109, 22.976], [5.477, 5.447, 24.094], [8.978, 3.966, 22.714], [7.2, 10.495, 20.829], [3.735, 9.535, 24.514], [8.982, 0.185, 24.102], [10.462, 9.124, 19.072], [5.477, 3.967, 22.718], [0.231, 4.299, 24.523], [7.232, 8.106, 22.981], [3.762, 3.688, 19.186], [0.228, 6.739, 24.448], [5.475, 6.694, 22.502], [3.243, 0.955, 15.035], [9.008, 6.348, 20.357], [5.486, 9.224, 22.699], [1.981, 6.699, 22.498], [8.137, 3.501, 13.002], [5.434, 4.887, 18.817], [7.226, 1.481, 24.486], [0.233, 9.537, 24.514], [0.231, 1.48, 24.476], [8.943, 1.176, 20.453], [3.733, 8.107, 22.978], [7.226, 6.739, 24.457], [7.204, 3.848, 19.025], [3.748, 5.233, 20.671], [6.947, 5.064, 14.74], [1.73, 9.213, 15.43], [8.973, 6.696, 22.499], [7.236, 9.536, 24.52], [9.029, 4.846, 18.809], [0.094, 2.594, 20.817], [0.114, 0.044, 20.685], [1.981, 5.447, 24.087], [7.162, 7.787, 20.937], [7.226, 2.853, 23.011], [8.99, 2.339, 18.644], [7.187, 9.023, 19.362], [8.979, 5.447, 24.089], [3.812, 2.514, 20.863], [7.225, 5.302, 20.508], [5.484, 0.185, 24.103], [1.985, 1.443, 22.523], [0.271, 3.76, 19.16], [8.981, 9.224, 22.697], [1.984, 0.185, 24.1], [3.506, 0.07, 17.322], [2.006, 0.822, 20.494], [3.868, 9.056, 18.871], [5.318, 2.539, 14.866], [3.816, 2.717, 17.246], [3.871, 9.519, 15.284], [8.314, 0.169, 11.328], [5.459, 1.509, 17.023], [0.276, 7.802, 20.682], [0.73, 10.134, 13.134], [2.015, 2.116, 18.986], [3.714, 7.803, 20.787], [8.769, 10.278, 18.912], [5.569, 10.269, 15.63], [3.791, 8.214, 16.616], [0.619, 3.991, 15.142], [2.105, 1.544, 16.898], [5.739, 10.368, 18.606], [7.521, 9.452, 14.983], [7.342, 3.178, 14.738], [9.076, 2.945, 15.543], [0.56, 3.098, 17.084], [7.914, 0.457, 16.544], [6.868, 9.535, 13.122], [5.612, 2.373, 18.933], [1.938, 9.651, 19.267], [1.885, 7.422, 16.724], [0.25, 3.453, 13.234], [9.406, 1.447, 16.95], [5.554, 7.802, 18.908]]}, "structure_after_r2SCAN": {"cell_angstrom": [10.5, 10.5, 30.0], "elements": "Si O Si Si Si O O Si O O Si O O O O O Si O Si O O O O Si O Si Si O O O O Si O O O Si Si Si O O O Si Si Si Si O Si O O O O O O Si O O Si O O O O O O O O O Si O O Si O O Hf Hf O O O O Hf O Hf O O O O O O O Hf O O O O Hf Hf O O O Hf Hf O O Hf Hf O O O Hf O O O O O O O Hf Hf O Hf O O O O O O O O Hf O Hf O Hf Hf O O Hf O Hf O Hf O Hf Hf O O Nb O Zr O O O O O O O Zr Zr O Zr Nb O O O O O O Nb O Nb O", "tags": "00010100000110000111010101100011010000111011011010101100001101001110101121222121112211121121222212212221221122112221221111221112121121122122111111111111111111111111111111", "positions_angstrom": [[4.517, 4.554, 6.46], [3.075, 4.313, 7.154], [4.161, 9.939, 6.478], [9.646, 3.901, 12.266], [8.043, 7.101, 6.543], [4.12, 0.704, 10.504], [4.951, 3.144, 5.804], [3.866, 0.668, 8.958], [1.1, 3.578, 8.821], [8.564, 9.489, 8.909], [5.426, 1.963, 6.821], [10.244, 8.764, 10.904], [0.462, 7.81, 17.201], [9.339, 2.092, 8.549], [1.422, 2.11, 6.713], [8.844, 5.83, 5.947], [1.598, 0.598, 7.294], [8.952, 7.505, 18.824], [4.602, 1.032, 11.969], [9.694, 9.414, 14.984], [9.036, 8.365, 6.605], [8.495, 7.222, 13.818], [6.899, 2.22, 7.387], [9.88, 6.45, 13.454], [2.257, 0.732, 8.772], [6.28, 7.197, 11.178], [8.715, 9.205, 10.497], [7.51, 6.721, 8.041], [4.508, 1.939, 8.175], [8.569, 0.456, 6.652], [4.193, 10.182, 12.802], [7.024, 6.495, 14.093], [5.689, 4.797, 7.567], [2.691, 3.207, 14.923], [2.621, 10.382, 6.258], [6.006, 6.187, 8.34], [9.541, 4.578, 6.662], [8.461, 1.982, 7.168], [4.964, 8.155, 11.283], [5.922, 6.163, 9.961], [6.515, 7.61, 15.15], [9.264, 9.726, 7.442], [3.887, 2.326, 14.331], [3.834, 8.647, 12.296], [1.624, 3.633, 7.268], [2.39, 8.555, 11.563], [0.855, 8.73, 12.085], [5.227, 0.574, 6.006], [7.626, 8.043, 10.838], [0.638, 4.596, 6.403], [6.361, 6.408, 12.602], [5.017, 7.252, 7.619], [0.552, 7.495, 13.096], [7.41, 0.42, 12.532], [9.304, 4.631, 8.296], [4.519, 5.859, 5.47], [5.155, 7.275, 5.992], [0.322, 10.137, 7.486], [9.616, 5.529, 12.151], [6.181, 1.263, 11.914], [6.736, 7.377, 5.608], [3.859, 8.034, 13.807], [4.384, 8.617, 5.571], [4.37, 9.854, 8.117], [10.192, 5.544, 14.728], [9.73, 3.392, 10.742], [0.634, 10.027, 14.637], [8.979, 3.137, 6.146], [7.808, 1.121, 13.949], [10.008, 3.449, 9.181], [3.87, 2.261, 12.706], [0.682, 1.063, 15.23], [3.917, 2.559, 22.886], [2.257, 6.113, 20.226], [9.161, 1.148, 22.4], [3.92, 1.187, 24.36], [2.17, 3.677, 22.583], [4.073, 10.193, 20.334], [0.419, 2.562, 22.881], [1.933, 5.617, 15.906], [5.711, 0.839, 20.36], [2.219, 4.505, 18.804], [5.666, 1.148, 22.4], [3.915, 6.446, 24.331], [2.737, 7.041, 18.399], [0.489, 0.268, 17.514], [7.061, 2.828, 16.752], [2.172, 8.933, 22.572], [5.621, 6.134, 20.247], [7.512, 2.348, 20.653], [7.418, 4.007, 24.404], [0.458, 5.042, 20.474], [3.914, 4.004, 24.406], [0.421, 7.817, 22.852], [5.666, 5.155, 23.969], [9.166, 3.674, 22.589], [7.376, 10.221, 20.708], [3.924, 9.243, 24.39], [9.171, -0.108, 23.977], [10.649, 8.877, 18.951], [5.666, 3.675, 22.594], [0.42, 4.007, 24.398], [7.421, 7.813, 22.856], [3.945, 3.458, 19.091], [0.417, 6.447, 24.324], [5.663, 6.402, 22.378], [3.425, 0.864, 14.965], [9.188, 6.092, 20.232], [5.675, 8.931, 22.574], [2.17, 6.406, 22.373], [8.249, 3.441, 12.981], [5.619, 4.65, 18.718], [7.415, 1.189, 24.361], [0.422, 9.244, 24.39], [0.42, 1.188, 24.351], [9.124, 0.907, 20.331], [3.922, 7.814, 22.853], [7.415, 6.447, 24.332], [7.391, 3.602, 18.931], [3.933, 4.977, 20.565], [7.076, 4.982, 14.72], [1.886, 9.15, 15.325], [9.162, 6.403, 22.374], [7.424, 9.244, 24.395], [9.21, 4.606, 18.707], [0.287, 2.318, 20.702], [0.305, -0.218, 20.552], [2.169, 5.155, 23.962], [7.358, 7.514, 20.802], [7.415, 2.56, 22.887], [9.162, 2.102, 18.54], [7.372, 8.767, 19.238], [9.168, 5.154, 23.964], [3.981, 2.234, 20.743], [7.409, 5.039, 20.407], [5.673, -0.108, 23.978], [2.174, 1.15, 22.398], [0.459, 3.522, 19.072], [9.17, 8.932, 22.572], [2.173, -0.107, 23.976], [3.694, -0.066, 17.205], [2.187, 0.582, 20.362], [4.043, 8.823, 18.734], [5.464, 2.471, 14.792], [3.997, 2.553, 17.148], [4.016, 9.42, 15.187], [8.445, 0.093, 11.326], [5.608, 1.308, 16.95], [0.468, 7.543, 20.541], [0.848, 10.061, 13.022], [2.183, 1.902, 18.87], [3.889, 7.54, 20.655], [8.957, 10.014, 18.804], [5.717, 10.156, 15.512], [3.947, 8.083, 16.511], [0.747, 3.897, 15.084], [2.257, 1.411, 16.783], [5.912, 10.127, 18.486], [7.661, 9.321, 14.93], [7.464, 3.087, 14.711], [9.234, 2.835, 15.477], [0.719, 2.946, 17.0], [8.015, 0.305, 16.494], [6.988, 9.456, 13.091], [5.783, 2.14, 18.844], [2.116, 9.436, 19.095], [2.068, 7.259, 16.586], [0.382, 3.417, 13.173], [9.558, 1.282, 16.808], [5.728, 7.558, 18.79]]}, "run_times": ["melt and quench of 2 cells with the learned potential PET-MAD, 64 runs (170 atoms): 2,002 to 7,638 s each on 4 vCPUs (AMD EPYC, Intel Xeon).", "r²SCAN relaxation, 128 runs (170 atoms): 120 to 1,322 s each on 16 vCPUs (AMD EPYC, Intel Xeon).", "HSE06 single point, 4 runs (170 atoms): 693 to 792 s each on 16 vCPUs (AMD EPYC)."]}